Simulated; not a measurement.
{"formula": "Tb2Au2Sn", "space_group": "P4/mbm", "property": "optical response and colour of a metal", "method": {"name": "r²SCAN", "program": "our DFT code", "known_error": "In our tests on 21 metals, its reflectance near 633 nm missed the measured one by 4 percentage points in the median, but by 19 to 28 in copper, TiN and AuAl₂, and in an earlier test by 38 in VN."}, "notes": ["The spectrum is that of independent particles, without local fields or spin–orbit coupling. The free electrons' damping isn't calculated, but taken as 0.1 eV. The transitions between bands are smeared by 0.1 eV, and their lifetimes, which would smooth peaks and dips, are left out.", "A reflectance is a flat surface's at normal incidence, and the colour is that of its mirror reflection in daylight. They and ε are means over polarisations. The film is free-standing and has that mean ε, and the sunlight is AM1.5G. The sphere is far smaller than the wavelength, and a value for a range is a mean over photon energy.", "r²SCAN puts the filled d bands of Au too high, so any transitions from them begin too low, in a true metal by some tenths of an eV. The 4f electrons of Tb are held in the core, so every transition from or to them is missing.", "The lowest plasmon is taken as the first energy at which ε₁ rises through zero with an ε₂ under 2, or under 5 if that zero is sharp. The strongest peak of energy loss can lie far higher. Over 8 eV ε₁ often grazes zero, so the plasmon can be many eV wide, and another zero could have counted. Its energy hasn't been tested against measurement.", "The remaining notes are on the crystal's structure and ground state.", "Tb is calculated as trivalent, with its 4f electrons held in the core, so their moment and levels are left out. Its PAW file is pslibrary's, regenerated with an added f projector that was set by agreement with VASP.", "The ground state's values with spin–orbit coupling are our DFT code's without it, plus the changes that VASP finds in r²SCAN, since our DFT code can't add it with our PAW files that hold 4f electrons in the core."], "structure": {"cell": {"a": 7.87, "c": 3.787}, "sites": [["Tb", "4g", 0.1706, 0.6706, 0], ["Au", "4h", 0.3727, 0.8727, 0.5], ["Sn", "2b", 0, 0, 0.5]], "relaxed_in": "r²SCAN", "starting_structure": "a calculated one from the Materials Project"}, "values": {"unscreened_plasma_energy_of_free_electrons_eV": 4.34, "least_unscreened_plasma_energy_over_polarisations_eV": 3.16, "polarisation_of_plasmon_and_onset": "along c", "lowest_plasmon_eV": 13.66, "interband_onset_eV": null, "reflectance_percent": {"450 nm": 54, "550 nm": 61, "633 nm": 60, "650 nm": 60}, "permittivity_at_633_nm": {"ε1": -0.31, "ε2": 24}, "interband_ε2": {"0.5 eV": 41, "0.75 eV": 50, "1 eV": 36, "1.25 eV": 29, "1.5 eV": 26, "2 eV": 24, "3 eV": 14, "5 eV": 6.0}, "plasmonic_quality_−ε1/ε2_at_633_nm": 0.01, "colour_CIELAB": {"L*": 82, "a*": 0, "b*": 5, "C*": 5}, "sunlight_absorbed_by_an_opaque_piece_percent": 38, "daylight_through_a_10_nm_film_percent": 22, "width_of_hyperbolic_range_eV": 0.0, "absorption_of_a_small_sphere_in_water_um2_per_um3": {"400 to 700 nm": 17, "700 to 1350 nm": 4.1}, "mean_interband_ε2_from_800_to_2500_nm": 37}, "ground_state": {"method": "r²SCAN", "program": "our DFT code", "energy_above_hull_meV_per_atom": 41, "magnetic_order_without_4f_moments": "none"}, "notes_on_the_results": {"notes": ["The free electrons' plasma energy is 4.34 eV (3.2 across c and 6.1 along c). The plasmon is given for light polarised along c, where the crystal conducts best. That polarisation's ε₁ first rises through zero at 6.00 eV, but with an ε₂ of 4.0 that is too damped to count as a plasmon. With such a loss a zero counts only if its width is under a fifth of its energy, and this one's width is 3.67 eV. The lowest zero that is sharp, or has little loss, is the plasmon at 13.66 eV.", "Up to 8 eV, the mean ε₂ of the transitions between bands has a local peak of 50 at 0.8 eV. For light polarised along c, the ε₂ of the transitions between bands is already over 1 at 0.3 eV, the lowest energy that is looked at, so no onset is given. A clear window, in which it stays under 1 just above the plasmon, is looked for only where the plasmon lies under 5 eV.", "At 633 nm, by axis, ε is 4.4 + 30i across c and −9.8 + 12i along c. Depending on the polarisation, it reflects 58% across c and 66% along c, a contrast of 8 points.", "The absorption of a small sphere of it in water has no strong, clear peak between 0.5 and 5 eV, but rises to 80 μm² per μm³ by 5 eV. The sphere's plasmon needs ε₁ near −3.5 and a small ε₂.", "From 0.42 eV to 2.06 eV, ε₁ is negative for one polarisation and positive for another, and that is the widest of several such stretches. But to count as hyperbolic it has to be larger in size than ε₂ in both, and no such range is 0.05 eV wide. Within that stretch it comes nearest at 0.64 eV, where ε is 24 + 45i across c and −67 + 69i along c."]}, "run_times": {"this_property": ["Our DFT code, r²SCAN single point with independent-particle optics (10 atoms, 252 k-points, 86 empty bands): 31 min on 4 vCPUs (AMD EPYC)."]}}